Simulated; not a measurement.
{"formula": "FeSbSe", "space_group": "Pmn2_1", "property": "band gap", "method": {"name": "HSE06, without phonons or spin–orbit coupling", "program": "dft", "known_error": "In our tests HSE06 left no gap in two magnets that are measured to have one of about 1 eV or more."}, "notes": ["The calculation keeps the crystal's symmetry, so it could miss a gap that needs orbitals or charges to order, or atoms to pair.", "The remaining notes are on the crystal's structure and ground state.", "r²SCAN can give a metal moments that are too large, or that the real one lacks, and can choose the wrong order."], "caution": "The crystal's structure or ground state is in some doubt; see the notes after the results.", "values": {"band_gap_eV": 0.0}, "structure": {"cell": {"a": 3.51, "b": 5.235, "c": 6.156}, "sites": [["Fe", "2a", 0, 0.229, 0], ["Sb", "2a", 0, 0.4525, 0.361], ["Se", "2a", 0, 0.0509, 0.6359]], "relaxed_in": "r²SCAN", "starting_structure": "a calculated one from the Open Quantum Materials Database"}, "ground_state": {"method": "r²SCAN", "program": "dft", "energy_above_hull_meV_per_atom": 128, "band_gap_eV": 0.0, "band_gap_with_spin_orbit_eV": 0.0, "magnetic_order": "antiferromagnetic"}, "notes_on_the_results": {"notes": ["The remaining notes are on the crystal's structure and ground state.", "The ground state's bands, in r²SCAN, touch or overlap only slightly, and that functional can close a real gap."]}, "run_times": {"this_property": ["HSE06 single point with band energies (6 atoms, 160 k-points, bands at 7 k-points, spin-polarised): 3.1 min on 16 vCPUs (Intel Xeon).", "PBEsol+U single point, 5 runs (6 atoms, 24 k-points, spin-polarised): 8 to 55 s each on 4 vCPUs (Intel Xeon), summing to 1.7 min.", "PBEsol+U search for the lowest filling of the orbitals (6 atoms, 24 k-points, spin-polarised, light settings): 34 s on 4 vCPUs (Intel Xeon).", "PBEsol+U single point (6 atoms, 24 k-points, spin-polarised): 55 s on 4 vCPUs (Intel Xeon).", "HSE06 single point with band energies (6 atoms, 160 k-points, bands at 7 k-points, spin-polarised): 7.3 min on 16 vCPUs (Intel Xeon).", "Together these used 3.0 vCPU-hours."]}}